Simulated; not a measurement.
{"formula": "S2I2O11", "space_group": "P2_1/c", "property": "point defect", "of": {"defect": "F on O's site", "site": ["O", "4e", 0.0781, 0.6669, 0.6832]}, "method": {"name": "r²SCAN+rVV10 supercell at one k-point, searched from several starting structures in PBEsol, corrected for its size, and set against HSE06's band edges", "program": "VASP 6.6.1, with our DFT code for the band edges and the permittivity, and pydefect 0.10.1 for the correction"}, "notes": ["The remaining notes are on the crystal's structure and ground state.", "The gap in r²SCAN+rVV10 is typically 20 to 30% too narrow, by our tests."], "caution": "Some of these results are doubtful; see the notes after them.", "structure": {"cell": {"a": 9.13, "b": 10.251, "c": 8.742, "beta": 94.48}, "sites": [["S", "4e", 0.1884, 0.1471, 0.2199], ["S", "4e", 0.3051, 0.0948, 0.7215], ["I", "4e", 0.111, 0.6686, 0.8827], ["I", "4e", 0.4187, 0.7149, 0.3822], ["O", "4e", 0.0781, 0.6669, 0.6832], ["O", "4e", 0.0838, 0.1984, 0.096], ["O", "4e", 0.1185, 0.0812, 0.3407], ["O", "4e", 0.1759, 0.027, 0.662], ["O", "4e", 0.2086, 0.6648, 0.4011], ["O", "4e", 0.2525, 0.2227, 0.8121], ["O", "4e", 0.3103, 0.0846, 0.1575], ["O", "4e", 0.3243, 0.6181, 0.8933], ["O", "4e", 0.3878, 0.1464, 0.5947], ["O", "4e", 0.3979, 0.0325, 0.8418], ["O", "4e", 0.4181, 0.7102, 0.1812]], "relaxed_in": "r²SCAN+rVV10", "starting_structure": "a calculated one from the Materials Project"}, "values": {"host_band_gap_eV": 4.33, "stable_charges": [1, -1], "transition_levels": [{"charges": "+1/-1", "above_valence_band_eV": 2.82, "below_conduction_band_eV": 1.51}], "formation_energy_with_fermi_level_at_valence_band_top_eV": {"+1": -1.83, "0": 1.14, "-1": 3.82}, "formation_energy_with_fermi_level_in_mid_gap_eV": 0.34, "growth_for_these_energies": {"chemical_potentials_from_elements_at_0_K_eV": {"F": -1.89, "O": -0.12}, "in_equilibrium_with": ["I₂ gas at 1000 K and 1 bar", "solid S₅I₂O₁₈ from the Materials Project", "solid SO₂F₂ from the Materials Project"]}, "capture_of_a_carrier": {"charge_before": -1, "captures": "hole", "zero_phonon_line_eV": 2.68, "relaxation_energy_eV": 1.2, "mean_phonon_energy_meV": 37, "huang_rhys_factor": null, "classical_barrier_to_nonradiative_capture_eV": 0.46, "emission_peak_if_radiative_eV": 1.48, "emission_width_at_300_K_eV": 0.63}}, "ground_state": {"method": "r²SCAN+rVV10", "program": "our DFT code", "energy_above_hull_meV_per_atom": 0, "magnetic_order": "none"}, "notes_on_the_results": {"notes": ["Charges from +1 to −1 were calculated, in a supercell of 120 atoms whose images lie 12.1 Å apart. There, at one mean-value k-point, away from Γ, VASP relaxed 13 defect structures with PBEsol, and then, with r²SCAN+rVV10, the best at each charge that the defect held. A relaxation stops, often at its first step in the second functional, once it is predicted to gain under 4 meV more in the first or 8 meV in the second, and that gain is counted. One that runs out of steps may have up to 50 meV left. The size correction (after Kumagai and Oba) uses a static permittivity of 4.0 to 19.0 by axis. Of three sites it is on the one that is lowest at a charge of +1, by 0.84 and 1.12 eV in PBEsol. Its other charges were started only there, and on another site its levels may differ. Of the eleven sites that O has, only three were calculated.", "Aligned by the mean electrostatic potential, HSE06's valence-band top lies 0.77 eV below r²SCAN+rVV10's, and its conduction-band bottom 0.27 eV above r²SCAN+rVV10's, whose gap is 3.29 eV with the supercell's settings. These values leave out spin–orbit coupling, which narrows the ground state's gap by 0.06 eV. Unless it is said below, a deep level stays put while those edges move, so its depth changes by that edge's shift.", "The level (+1/−1) takes more than one electron at once (negative U), and there the charge 0 lies 0.14 eV higher.", "At a charge of +1, it has 1 I at 1.86 Å, where O had 1 I at 1.75 Å, and lies 0.3 Å off the site. At a charge of −1, it has 1 I at 2.02 Å and 1 O at 2.45 Å, where O had 1 I at 1.75 Å (of which 1 I is now 2.80 Å away), and lies 1.4 Å off the site.", "By these energies the crystal can't form from I₂ and O₂ at 1000 K and 1 bar (−1.06 eV for I and −1.10 eV for O), so the growth that needs the least of those gases is taken, whether or not it is the best.", "At a charge of −1 the defect can capture a hole from the valence-band top, which frees 2.68 eV. The atoms then move, by 8.4 amu^½ Å in mass-weighted distance, and give 1.20 eV to phonons, so the emission peaks at 1.48 eV. Of that relaxation, 0.30 eV is the correction for the cell's size, mostly for the ions' polarisation beyond it. The motion and its forces are only those within the cell. By the forces that set off that motion, the phonons' mean energy is 37 meV, and so the Huang–Rhys factor is 32. That makes the band 0.50 eV wide at half its height in the cold, and 0.63 eV at 300 K. The two states' parabolas cross 0.46 eV up, which is the classical barrier to capture without light. Any error in HSE06's gap passes into these energies. This capture is at the level (0/−1), 2.68 eV above the valence-band top and 1.65 eV below the conduction-band bottom. That isn't among the levels above, since the state at a charge of 0 misses being stable by 0.14 eV where it comes nearest. In that state, with one unpaired electron and 54% of the atoms' spin on one I, it has 1 I at 1.96 Å, where O had 1 I at 1.75 Å, and lies 0.4 Å off the site. Stiff modes rule the phonons' mean energy, and far softer ones the atoms' motion, so that Huang–Rhys factor can't be trusted. The hole is taken from its band's edge, though by this method it first traps itself in this crystal, by 0.92 eV, which would lower the zero-phonon line by as much. In our tests in GaN, this method's emission peaks were 0.15 to 0.9 eV too low.", "With the Fermi level less than 1.83 eV above the valence-band top, or less than 0.51 eV below the conduction-band bottom, its energy is below zero, so it would form until it had pushed the Fermi level back.", "Only the nearest neighbours are listed, so longer bonds may be left out. HSE06 often makes so wide a gap too narrow, by a few tenths of an eV or, in the widest, by over 2 eV, so levels may lie further from one edge or both than is given, and one just inside the true gap may be missed. The edges' error also passes into the formation energies of charged states, and of those with a shallow or localised carrier."], "on_the_method": {"known_error": "Twenty donors' levels were 0.15 eV from measured ones on average, but the seven deeper than 0.1 eV were 0.4 off and the worst 1.4; formation energies were 0.5 eV off for Schottky and Frenkel pairs, nearly all in halides, and a like calculation of neutral oxygen vacancies was 0.8 eV off."}}, "run_times": {"this_property": ["Our DFT code, r²SCAN single point, 2 runs (60 atoms): 17 s (16 k-points) and 23 s (54 k-points) on 16 vCPUs (AMD EPYC).", "Our DFT code, r²SCAN single point with band energies (60 atoms, 16 k-points, bands at 60 k-points): 52 s on 16 vCPUs (AMD EPYC).", "Our DFT code, r²SCAN single point with band energies (60 atoms, 16 k-points, bands at 15 k-points): 1.8 min on 4 vCPUs (Intel Xeon Platinum 8259CL).", "Our DFT code, HSE06 single point with band energies (60 atoms, 8 k-points, bands at 2 k-points): 4.2 min on 32 vCPUs (Intel Xeon).", "Our DFT code, r²SCAN single point with band energies (60 atoms, 36 k-points, bands at 4 k-points): 46 s on 16 vCPUs (Intel Xeon).", "Our DFT code, r²SCAN DFPT Γ-point phonons, permittivity and Born charges with their ground state (60 atoms, 16 k-points, further k-points of its own for the field's response): 11 s on one H100 GPU.", "pydefect, finite-size charge corrections, 13 runs: 2 to 4 s each on 4 vCPUs, summing to 44 s.", "Its runs, timed or not, include those on the perfect crystal, and any on an element, but not those behind its hull of competing phases."]}}